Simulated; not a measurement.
{"guest": "Cl", "face": "Al₃Ti(110)", "about": "Cl in place of Ti, from the face inwards. That bears on whether it gathers at the face of a growing film of Al3Ti, or is buried in it. The face was cut from the crystal with a = 3.83, c = 8.61 Å, with Al outermost.", "method": "Plane-wave PAW DFT in VASP 6.6.1, with its usual datasets at 450 eV. rev-vdW-DF2 made the structures, from the proposals of the learned potential PET-MAD. RPBE, BEEF-vdW and r²SCAN+rVV10 are single points on those, with all lengths scaled to each one's own lattice. The face is an ideal one, in a small cell with no other defect, and energies are electronic unless they say otherwise. The slab is Al42Ti12, 10.8 Å thick with its lowest 18 atoms held, in a cell of 0.70 nm² by 24.3 Å. Its k-mesh is 3×3 for structures and 4×4 shifted for energies, which are extrapolated from a Gaussian smearing of 0.2 eV, and have a dipole correction. The slab's runs have no spin, and each state was tested for a magnet from one start in rev-vdW-DF2. Against rev-vdW-DF2's, lengths are +1.0% in RPBE, +0.1% in BEEF-vdW, -0.4% in r²SCAN+rVV10. The guest is counted from HCl less ½ H2, in the gas, and the atom that it replaces from solid Ti, which needn't be in equilibrium with this compound.", "search": "One Ti atom was replaced in each of 2 of its planes. At each site, PET-MAD relaxed 32 starts up to 1.5 Å off the site, and DFT the lowest one or two that stayed within 2.4 Å of it and left the other atoms on theirs. Any structure in which whole planes of the film had slid was set aside, even if lower, since these values are for the unfaulted film. The guest may be lower between the atoms, on top of the face, or where a neighbour has filled the site, none of which is sought here, and nor is any barrier.", "known_errors": ["Our check against measurements, mostly quoted ones, had only lone atoms in pure metals, with no halogen and only two on a lattice site. It added the interstitials' zero-point energies. For the deepest H's energy against the enthalpy of solution in the bulk, in 14 cases (H), rev-vdW-DF2 was off by a mean 0.11 eV (24% of their mean size), and by 21% in the changes between them, which met our mark. The first figure is 42% in RPBE, 52% in BEEF-vdW and 23% in r²SCAN+rVV10. For the face's state against the deepest, beside the enthalpy of segregation, in 15 cases (C, S, Si and H), rev-vdW-DF2 was off by a mean 0.29 eV (23% of their mean size), and by 56% in the changes between them, which missed our mark. The first figure is 25% in RPBE, 25% in BEEF-vdW and 30% in r²SCAN+rVV10. Those on a lattice site were off by 0.70 eV (50%) and 0.75 eV (79%), against measurements that we had marked beforehand as weak.", "In random samples, the differences between a case's states and tops moved by a mean 0.01 eV (1% of their mean size) and at most 0.10 eV, in 174 cases, with two more k-points each way in rev-vdW-DF2. Lone atoms' formation energies then moved by a mean 0.01 eV (1% of their mean size) and at most 0.14 eV, in 171 cases. The Bader charges' grid wasn't tested.", "Our DFT code, a second code with its own datasets, differed on the energies between states and tops by a mean 0.02 eV (1% of their mean size) and at most 0.14 eV, in 122 cases, and in r²SCAN+rVV10 by a mean 0.02 eV (1% of their mean size) and at most 0.15 eV, in 122 cases. It didn't repeat the formation energies.", "On lattice sites, a larger slab moved those differences in rev-vdW-DF2 by a mean 0.11 eV (13% of their mean size) and at most 0.53 eV, in 18 cases, and the formation energies by a mean 0.09 eV (5% of their mean size) and at most 0.59 eV, in 20 cases.", "Between the atoms, a larger slab moved those differences in rev-vdW-DF2 by a mean 0.08 eV (4% of their mean size) and at most 0.37 eV, in 9 cases, and the formation energies by a mean 0.05 eV (4% of their mean size) and at most 0.20 eV, in 9 cases.", "With three times the starts, on the same potential, 1 of 119 states and 1 of 15 tops were new or over 0.05 eV lower."], "sites": [{"site_under_the_outermost_atoms_Å": 1.3, "the_guest_lies": "beside or over the vacancy, rather than in it", "formation_energy_eV": {"rev-vdW-DF2": 1.38, "RPBE": 1.95, "BEEF-vdW": 1.69, "r²SCAN+rVV10": 1.92, "range": "0.57 eV, 33% of their mean size", "signs": "agree"}, "energy_over_that_at_4.0_Å_eV": {"rev-vdW-DF2": -1.43, "RPBE": -1.54, "BEEF-vdW": -1.62, "r²SCAN+rVV10": -1.57, "range": "0.19 eV, 12% of their mean size", "signs": "agree"}, "in_rev-vdW-DF2": {"move_off_the_site_Å": 2.37, "height_over_the_clean_face's_outermost_atoms_Å": 0.67, "nearest_neighbours_Å": {"Al": [2.35, 2.69, 2.7]}, "bader_charge_e": -0.92, "largest_move_of_a_film_atom_Å": 0.61, "it_and_its_neighbours_Å": "Cl 0.00 0.00 0.67; Al -1.17 -0.62 -1.28; Al -1.17 2.39 0.31; Al 1.33 -2.32 0.31"}}, {"site_under_the_outermost_atoms_Å": 4.0, "the_guest_lies": "beside or over the vacancy, rather than in it", "formation_energy_eV": {"rev-vdW-DF2": 2.8, "RPBE": 3.49, "BEEF-vdW": 3.32, "r²SCAN+rVV10": 3.49, "range": "0.69 eV, 21% of their mean size", "signs": "agree"}, "in_rev-vdW-DF2": {"move_off_the_site_Å": 1.66, "height_over_the_clean_face's_outermost_atoms_Å": -2.37, "nearest_neighbours_Å": {"Al": [2.45, 2.73, 2.73, 2.73, 2.73], "Ti": [2.83, 2.83]}, "bader_charge_e": -1.02, "largest_move_of_a_film_atom_Å": 1.19, "it_and_its_neighbours_Å": "Cl 0.00 0.00 -2.37; Al 0.00 0.00 0.09; Al -0.19 -2.71 -2.59; Al -2.35 1.37 -2.59; Al 2.35 -1.36 -2.59; Al 0.19 2.71 -2.59; Ti -2.27 -1.20 -1.16; Ti 2.27 1.20 -1.16"}}], "doubts": ["Some of these results are doubtful; see the notes after them."], "notes_on_the_results": {"doubts": ["The state at 1.3 Å isn't the lowest that was found. A structure with the guest over 2.4 Å from the site lies 0.59 eV lower, in rev-vdW-DF2 on the structures' mesh, and such structures weren't sought for themselves."]}, "run_times": ["rev-vdW-DF2 single points on a crystal at several volumes in VASP, 2 runs (2 to 4 atoms): 539 to 546 s each on 16 vCPUs (AMD EPYC).", "RPBE single points on a crystal at several volumes in VASP, 2 runs (2 to 4 atoms): 60 to 63 s each on 16 vCPUs (AMD EPYC).", "BEEF-vdW single points on a crystal at several volumes in VASP, 2 runs (2 to 4 atoms): 542 to 553 s each on 16 vCPUs (AMD EPYC).", "r²SCAN+rVV10 single points on a crystal at several volumes in VASP, 2 runs (2 to 4 atoms): 160 to 242 s each on 16 vCPUs (AMD EPYC).", "a search with the learned potential PET-MAD, 3 runs (54 atoms): 29 to 48 s each on 16 vCPUs (AMD EPYC, Intel Xeon).", "rev-vdW-DF2 relaxation of a slab in VASP, with the learned potential PET-MAD choosing the steps, 6 runs (54 atoms): 423 to 758 s each on 16 vCPUs (AMD EPYC).", "rev-vdW-DF2 single point on a slab in VASP, with Bader's charges by critic2, 4 runs (54 atoms): 428 to 1,061 s each on 16 vCPUs (AMD EPYC, Intel Xeon).", "RPBE, BEEF-vdW and r²SCAN+rVV10 single points on a slab in VASP, 3 runs (54 atoms): 1,300 to 5,833 s each on 16 vCPUs (AMD EPYC, Intel Xeon).", "rev-vdW-DF2 test for spin in VASP, 3 runs (54 atoms): 953 to 1,338 s each on 16 vCPUs (AMD EPYC).", "rev-vdW-DF2 relaxation of a molecule, and its single points in four functionals, in VASP, 2 runs (2 atoms): 132 to 182 s each on 16 vCPUs (AMD EPYC)."]}